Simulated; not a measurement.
{"formula": "MgCdS2", "space_group": "I-42d", "property": "piezoelectric response", "method": {"name": "r²SCAN, from the Berry phases and stresses of strained cells, the Born charges and the vibrations at Γ, at 0 K", "program": "dft", "known_error": "In our tests of r²SCAN on three crystals like wurtzite, d₃₃ was 2 to 20% from the measured one, and a soft crystal's coefficients, or those whose electrons' and atoms' parts largely cancel, can be much further off."}, "notes": ["The coefficients are the independent ones of one domain, in Voigt's notation, with x along a and y in the plane of a and b. e is for a held strain, and d for a free crystal. Both change sign in the inverted crystal.", "The remaining notes are on the crystal's structure and ground state.", "The gap in r²SCAN is typically 20 to 30% too narrow, by our tests."], "values": {"largest_longitudinal_e_C_per_m2": 0.35, "largest_longitudinal_d_pC_per_N": 6.1, "largest_shear_d_pC_per_N": 10.7, "size_of_hydrostatic_d_pC_per_N": 0.0, "largest_longitudinal_g_mV_m_per_N": 87.7, "largest_thickness_coupling_k2_percent": 1.8, "largest_shear_thickness_coupling_k2_percent": 4.7, "largest_clamped_film_e31f_C_per_m2": 0.32, "largest_harvesting_figure_GPa": 1.5, "e_C_per_m2": {"e14": 0.31, "e36": 0.29}, "d_pC_per_N": {"d14": 10.7, "d36": 10.2}, "elastic_constants_GPa": {"C11": 73.8, "C12": 53.3, "C13": 53.3, "C33": 74.5, "C44": 28.4, "C66": 28.5}}, "structure": {"cell": {"a": 5.763, "c": 11.54}, "sites": [["Mg", "4a", 0, 0, 0], ["Cd", "4b", 0, 0, 0.5], ["S", "8d", 0.2351, 0.25, 0.125]], "relaxed_in": "r²SCAN", "starting_structure": "a calculated one from the Alexandria database"}, "ground_state": {"method": "r²SCAN", "program": "dft", "energy_above_hull_meV_per_atom": 16, "magnetic_order": "none"}, "notes_on_the_results": {"notes": ["The longitudinal e is largest in size along (x, y, z) = (0.58, 0.58, 0.58), at +0.35 C/m². Of that, −0.59 comes from the electrons with the atoms held, and +0.94 from the atoms' shifts.", "A plate's most nearly longitudinal thickness vibration has a coupling k² of up to 1.8%, with the plate's normal along (x, y, z) = (0.58, 0.58, 0.57). Along it, the static permittivity with the cell held is 7.5, and the stiffness against stretching is 98 GPa. A shear thickness vibration's k² is up to 4.7%, with the normal along the lattice's [110]. Its motion is along (x, y, z) = (0.00, 0.00, 1.00), with an e of 0.31 C/m² in size and a stiffness at zero field of 28.4 GPa. The static permittivity along that normal is 7.5.", "In a film that its substrate holds in the plane, the transverse coefficient e₃₁,f, which is the charge on its faces for a stretch in the plane, is up to 0.32 C/m² in size, with the film's normal along (x, y, z) = (0.58, 0.58, 0.58). With that normal, e₃₁,f is −0.32 C/m² for any stretch in the plane. Of the −0.32, +0.54 comes from the electrons with the atoms held, and −0.86 from the atoms' shifts. The harvesting figure e₃₁,f²/ε is up to 1.5 GPa, with the normal along (x, y, z) = (0.58, 0.58, 0.58), where the film's relative permittivity is 7.6.", "In size, the largest longitudinal d is 6.1 pC/N, along (x, y, z) = (0.58, 0.58, 0.58). The largest voltage coefficient g of a plate with electrodes on its faces, which is d over the free crystal's permittivity, both along its normal, is 87.7 mV m/N, along (x, y, z) = (0.58, 0.58, 0.58). The largest shear coefficient of any cut is 10.7 pC/N in size, with the field along a, and the shear in the plane normal to the field. The crystal isn't polar, so an equal pressure on all sides gives no polarisation."]}, "run_times": {"this_property": ["r²SCAN DFPT Γ-point phonons, permittivity and Born charges with their ground state (8 atoms, 75 k-points, further k-points of its own for the field's response): 14 s on 16 vCPUs (AMD EPYC).", "r²SCAN single point with Berry-phase polarisation, 5 runs (8 atoms, 5×5×5 k-mesh): 20 to 31 s each on 4 vCPUs (Intel Xeon), summing to 2.0 min.", "Together these used 12 vCPU-minutes."]}}